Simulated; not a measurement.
{"defect": "interstitial O", "place": "2.4 Å into the amorphous SiO₂ from interface 1, strained Si₀.₇₅Ge₀.₂₅(001) under SiO₂", "stack": "SiO₂ on strained Si₀.₇₅Ge₀.₂₅(001)", "series": ["interstitial O in a stack of SiO₂ on strained Si₀.₇₅Ge₀.₂₅(001), by its depth at interface 1, strained Si₀.₇₅Ge₀.₂₅(001) under SiO₂", "interstitial O beside site 153 in a stack of SiO₂ on Si(001) (model 3), and in stacks of the same bonding, by the channel's share of Ge"], "model": "The clean cell has 208 atoms and is 10.9 × 10.9 Å in the plane. It repeats 18 Å of Si₀.₇₅Ge₀.₂₅ and 12 Å of amorphous SiO₂, with no vacuum. In the plane the Si₀.₇₅Ge₀.₂₅ has r²SCAN's lattice constant of Si (a = 5.444 Å). The alloy is ordered, but its atoms that bond to the film's anions are all Si, and so are those that bear H. Its band edges are those of a 16-atom cell of another order, which in r²SCAN lay within 0.06 eV (about 10% of the gap) of the mean of six random 64-atom ones. The film is one small, fully bonded network of about 2.2 g/cm³, which stands in for the glass. The channel's atoms with one, two and three bonds to O number 2, 5 and 2 at interface 1, and 2, 5 and 0 at interface 2. The cell has the bonds of a model of SiO₂ on Si(001). That is one of 48 networks that were annealed by switching bonds under a model of springs, with six H atoms on chosen sorts of site. The learned potential PET-MAD relaxed the lowest, and r²SCAN chose among eight for a low energy, a clean gap, a small field in the channel and a usual density. The cell was aged until 47 anneals and pushes with PET-MAD proposed nothing that r²SCAN put 0.01 eV lower. r²SCAN then relaxed its atoms and its period. A real interface has many local structures, and this is only one. The disorder of so small a cell leaves a built-in field of about 0.5 V/nm in the film, in HSE06, which shifts its levels with depth. The alloy's order has two planes of pure Si and two of half Ge in turn, which a trend with depth will follow. The three planes beside interface 2 have no Ge.", "method": "Plane-wave PAW DFT in our DFT code, with waves that fade out about a cutoff of 510 eV and end at 561, the one k-point (¼, ¼, ¼) and 0.01 eV of Gaussian smearing. The meta-GGA r²SCAN and the screened hybrid HSE06 each relaxed all the atoms, at a fixed lattice. The learned potential PET-MAD, which knows no charge, relaxed 151 starts near this site and proposed 20 forms. Rough neutral single points, and then the relaxed states' orbitals, suggested which charges could be stable with the Fermi level between about -1.6 and 2.5 eV on HSE06's scale below. No charge past ±4 was tried, nor past ±2 in a cell that differs from the clean one only by an O atom or an added H. r²SCAN relaxed the likeliest forms, and some that were built by rule, with the charge +2, +1, 0, −1 or −2. In each charge that it held, it also relaxed any new form among the lowest two that another learned potential found from those forms and 32 or more distortions. That search had two rounds, whose starts and forms are counted together, repeats included. The second had more and other distortions, and handed up to twice as many forms to r²SCAN. HSE06 relaxed the lowest of them and further starts, with the charge +1, 0, −1 or −2. Each charge's lowest state was then solved again, in every functional, with a free spin and a search for lower electronic states. A charge counts only if it stays at the defect. Its periodic images are removed by this study's own solution of Komsa and Pasquarello's model, with a Gaussian charge and a fitted dipole between layers of calculated permittivity, lined up at the far atoms. As a check, HSE06 relaxed each state again in a cell of twice the area, without that search. A layer's band edges are calculated apart, in the same functional on a k-mesh, and lined up by the potential at its inner atoms. They are the bulk material's, and lack a thin layer's confinement, though a monolayer's are those of the lone sheet. A crystal's have r²SCAN's shift from spin–orbit coupling, which nothing else has, and a glass's lie in the tails of its bands. No energy has vibrations or temperature.", "known_errors": "Against 10 measured levels of dangling bonds at Si and SiC under SiO₂, HSE06 was 0.58 eV off on average (28% of the gap). That failed our check, as it did no better between like cases than predicting no change. On Si its +1/0 levels were on average 0.31 eV too low (28%), and its 0/−1 levels 0.13 eV too high (12%). On SiC those of a C adatom over a second-layer C, which may not be the measured centre, were 2.01 eV too high (62%). Against 46 measured levels of main-group defects in bulk crystals, placed in the middle of such stacks' channels, HSE06 gave a value for 43, and was 0.13 eV off on average (7% of the gap). That missed our marks, but beat predicting no change between like cases. Against 24 measured levels of transition metals placed likewise, HSE06 was 0.18 eV off on average (13% of the gap). That passed our check. Against 9 measured levels in insulators, which are less surely assigned, HSE06 gave a value for 7, and was 0.54 eV off on average (8% of the insulator's calculated gap), mostly too low. That missed our marks, but beat predicting no change between like cases. Against 36 measured valence offsets at insulators, HSE06 was 0.73 eV off on average (36% of their size), mostly too low. That missed our marks, but beat predicting no change between like cases. HSE06's isotropic hyperfine couplings were a median of 22% from 9 measured ones. That missed our marks, but beat predicting no change between like cases. A 4×4 k-mesh moved r²SCAN's formation energies of seven defects by up to 0.03 eV (about 1%) in a stack on Si that is 12 Å wide, and a Si vacancy's by 0.18 eV (about 5%) in one of 11 Å. The search for forms had one round unless the method says two, and it can miss a lower one, above all in a glass. After one round, a harder search put some charge over 0.1 eV lower in r²SCAN in 18 of 70 random defects, by 0.55 eV on average (19% of those formation energies) and up to 1.3. After two, a third round did so in 8 of 50 others, by 0.47 eV on average (23% of those formation energies) and up to 1.0. A state with fewer than two unpaired electrons had our DFT code's light search for lower electronic states, and its standard one lowered none of 180 such states. In 139 defects, VASP's r²SCAN levels on the same structures differed by 0.02 eV on average (0.8% of the first layer's HSE06 gap).", "notes": ["In HSE06's charge 0 and −1 the added atom has displaced one of the stack's own, which leaves O201 or O159 as the interstitial. ", "The defect may have further levels in its own layer's wider gap, since a charge whose orbital lies in the bands of Si₀.₇₅Ge₀.₂₅ can't be kept on it here.", "In charge −1 it lies 3.1 Å into the amorphous SiO₂ from interface 2, strained Si₀.₇₅Ge₀.₂₅(001) under SiO₂.", "In charge −2 it lies 5.7 Å into the amorphous SiO₂ from interface 2, strained Si₀.₇₅Ge₀.₂₅(001) under SiO₂."], "conventions": "Edges, levels and orbitals count from each functional's own valence edge of Si₀.₇₅Ge₀.₂₅, where that layer comes nearest to the defect. A formation energy has the Fermi level there, and exchanges atoms with O₂ molecules. Atoms keep their numbers in the clean stack. The near atoms' places count from the defect's centre, with z across the layers. Each is at its periodic image nearest that, so a bond may cross the cell's edge. An IAO charge is an atom's charge in our DFT code's intrinsic atomic orbitals. A distortion includes any shift of whole layers against each other, which so small a cell can exaggerate.", "band_edges_eV": {"HSE06": {"Si₀.₇₅Ge₀.₂₅": {"valence": 0.0, "conduction": 0.91}, "amorphous SiO₂": {"valence": -4.1, "conduction": 3.38}}, "HISS": {"Si₀.₇₅Ge₀.₂₅": {"valence": 0.0, "conduction": 1.17}, "amorphous SiO₂": {"valence": -4.62, "conduction": 3.92}}, "TASK": {"Si₀.₇₅Ge₀.₂₅": {"valence": 0.0, "conduction": 0.84}, "amorphous SiO₂": {"valence": -3.89, "conduction": 4.6}}, "r²SCAN": {"Si₀.₇₅Ge₀.₂₅": {"valence": 0.0, "conduction": 0.57}, "amorphous SiO₂": {"valence": -3.49, "conduction": 2.87}}, "G₀W₀ from HSE06, in the bulk crystal, on HSE06's scale, with no like correction to the defect's levels": {"known_error": "G₀W₀'s edges aren't shown to be better than the hybrids'. It has no vertex terms or vibrations, its gap of Si is 1.41 eV, or 26% over the 1.12 measured at room temperature, and a start from r²SCAN made seven crystals' gaps 6 to 15% narrower.", "Si₀.₇₅Ge₀.₂₅": {"valence": -0.55, "conduction": 0.63}}}, "lowest held charges as the Fermi level rises through the gap of Si₀.₇₅Ge₀.₂₅": {"HSE06": ["0", "−1", "−2"], "HISS": ["0", "−1", "−2"], "TASK": ["−1", "−2"], "r²SCAN": ["−1", "−2"]}, "charge_transition_levels": [{"charges": "0/−1", "eV": {"HSE06": 0.15, "HISS": 0.25, "TASK": -0.31, "r²SCAN": -0.27}, "against Si₀.₇₅Ge₀.₂₅": {"in the gap": ["HSE06", "HISS"], "under the valence edge": ["TASK", "r²SCAN"]}, "in_HSE06": {"both_charges_can_be_the_lowest": true, "mass_weighted_distortion_angstrom_root_u": 13.4, "note": "The two charges differ in their bonds, so the distortion and any relaxation energy include that rebonding, which may have a barrier.", "from the edges of Si₀.₇₅Ge₀.₂₅, eV": {"over_valence": 0.15, "under_conduction": 0.76}, "from the edges of amorphous SiO₂, eV": {"over_valence": 4.25, "under_conduction": 3.22}, "eV in a cell of twice the area": 0.16}}, {"charges": "−1/−2", "eV": {"HSE06": 0.71, "HISS": 1.1, "TASK": 0.22, "r²SCAN": 0.43}, "against Si₀.₇₅Ge₀.₂₅": {"in the gap": ["HSE06", "HISS", "TASK", "r²SCAN"]}, "in_HSE06": {"both_charges_can_be_the_lowest": true, "mass_weighted_distortion_angstrom_root_u": 6.7, "note": "The two charges differ in their bonds, so the distortion and any relaxation energy include that rebonding, which may have a barrier.", "from the edges of Si₀.₇₅Ge₀.₂₅, eV": {"over_valence": 0.71, "under_conduction": 0.2}, "from the edges of amorphous SiO₂, eV": {"over_valence": 4.81, "under_conduction": 2.67}, "eV in a cell of twice the area": 0.71}}], "U = E(q+1) + E(q−1) − 2E(q), in eV, by q": {"−1": {"HSE06": 0.56, "HISS": 0.85, "TASK": 0.54, "r²SCAN": 0.7}}, "charge_states": [{"charge": "0", "formation_energy_eV": {"HSE06": 1.31, "HISS": 1.25, "r²SCAN": 1.23}, "in_HSE06": {"net_spin_moment_mu_B": 0, "atoms": [{"atom": "O209", "bonds_angstrom": {"Si137": 1.614, "Si118": 1.615}, "bond_angles_degrees": [146.9], "iao_charge": -0.93}, {"atom": "Si118", "bonds_angstrom": {"O176": 1.599, "O209": 1.615, "O194": 1.621, "O159": 1.624}, "bond_angles_degrees": [107.1, 109.0, 109.3, 109.5, 109.9, 112.0], "iao_charge": 1.86, "iao_charge_in_the_clean_stack": 1.86}, {"atom": "O153", "bonds_angstrom": {"O201": 1.45, "Si137": 1.66}, "bond_angles_degrees": [108.3], "iao_charge": -0.5, "iao_charge_in_the_clean_stack": -0.92}, {"atom": "Si137", "bonds_angstrom": {"O198": 1.601, "O209": 1.614, "O193": 1.614, "O153": 1.66}, "bond_angles_degrees": [107.7, 108.3, 108.6, 109.6, 110.3, 112.3], "iao_charge": 1.86, "iao_charge_in_the_clean_stack": 1.85}, {"atom": "O201", "bonds_angstrom": {"O153": 1.45, "Si125": 1.667}, "bond_angles_degrees": [104.7], "iao_charge": -0.48, "iao_charge_in_the_clean_stack": -0.91}], "new_bonds_angstrom": {"Si118–O209": 1.62, "Si137–O209": 1.61, "O153–O201": 1.45}, "broken_bonds_angstrom": {"Si118–O153": 3.75, "Si137–O201": 2.52}, "largest_move_of_a_host_atom_angstrom": {"within 5 Å": 2.24, "beyond": 0.36}, "included_correction_for_periodic_images_eV": 0.0, "near_atoms_angstrom": {"O209": [0.0, 0.0, 0.0], "Si137": [-0.46, -0.86, -1.28], "Si118": [1.13, 0.25, 1.13], "O194": [1.36, -1.17, 1.89], "O176": [2.49, 0.71, 0.45], "O193": [-0.51, -2.43, -0.89], "O198": [-1.87, -0.33, -1.83], "O159": [0.62, 1.41, 2.15], "O153": [0.68, -0.68, -2.47], "O143": [-1.94, 1.81, 2.03], "Si140": [-0.52, 2.56, 2.28], "O201": [0.06, 0.0, -3.59], "O180": [-2.25, -2.8, 1.01], "O164": [-3.33, -0.45, 1.62], "Si132": [-1.3, -3.57, -0.05], "Si117": [-2.84, 0.67, -2.64], "O163": [-0.2, 3.76, 1.22], "Si125": [0.57, -0.84, -4.94]}}, "change of HSE06's formation energy in a cell of twice the area, eV": 0.0, "higher_forms_without_the_electronic_search": {"r²SCAN": [{"eV_higher": 0.33, "net_spin_moment_mu_B": 0, "new_bonds_angstrom": {"Si118–O209": 1.66, "O153–O209": 1.47}, "broken_bonds_angstrom": {"Si118–O153": 2.52}}, {"eV_higher": 0.38, "net_spin_moment_mu_B": 0, "new_bonds_angstrom": {"Si135–O209": 1.66, "O206–O209": 1.48}, "broken_bonds_angstrom": {"Si135–O206": 2.47}}, {"eV_higher": 0.96, "net_spin_moment_mu_B": 0, "new_bonds_angstrom": {"Si118–O209": 1.6, "Si140–O209": 1.81}, "broken_bonds_angstrom": {"Si118–O159": 2.7}}, {"eV_higher": 1.1, "net_spin_moment_mu_B": 0, "new_bonds_angstrom": {"Si118–O209": 1.59, "Si137–O209": 1.73}, "broken_bonds_angstrom": {"Si118–O153": 3.04}}]}}, {"charge": "−1", "formation_energy_eV": {"HSE06": 1.46, "HISS": 1.5, "r²SCAN": 0.96}, "in_HSE06": {"net_spin_moment_mu_B": 1, "atoms": [{"atom": "O209", "bonds_angstrom": {"Si118": 1.579, "Si140": 1.753}, "bond_angles_degrees": [143.8], "iao_charge": -0.9}, {"atom": "O159", "bonds_angstrom": {"Si140": 1.661}, "iao_charge": -0.58, "iao_charge_in_the_clean_stack": -0.93}, {"atom": "Si118", "bonds_angstrom": {"O209": 1.579, "O176": 1.608, "O153": 1.627, "O194": 1.643}, "bond_angles_degrees": [106.1, 106.8, 106.9, 107.7, 112.5, 116.4], "iao_charge": 1.83, "iao_charge_in_the_clean_stack": 1.86}], "new_bonds_angstrom": {"Si118–O209": 1.58, "Si140–O209": 1.75}, "broken_bonds_angstrom": {"Si118–O159": 2.89}, "largest_move_of_a_host_atom_angstrom": {"within 5 Å": 1.34, "beyond": 0.28}, "hirshfeld_spins": {"O159": 0.81}, "hyperfine_couplings_MHz": [{"atom": "O159", "isotope": "O-17", "isotropic": -42.5, "principal_values": [-312.4, 90.9, 94.0]}, {"atom": "O209", "isotope": "O-17", "isotropic": -18.4, "principal_values": [-64.4, 4.6, 4.7]}, {"atom": "Si140", "isotope": "Si-29", "isotropic": 45.2, "principal_values": [43.3, 45.8, 46.4]}, {"atom": "O170", "isotope": "O-17", "isotropic": -25.3, "principal_values": [-37.8, -19.1, -18.8]}], "localised_orbitals": [{"eV": -2.52, "spin": "up", "filling": 1.0, "share_on_the_near_atoms": 0.58, "largest_shares": {"O209": 0.22, "O159": 0.17, "O170": 0.1}}], "included_correction_for_periodic_images_eV": 0.14, "near_atoms_angstrom": {"O153": [0.8, -0.38, -0.73], "Si118": [1.18, 0.15, 0.76], "O209": [0.09, 1.24, 1.13], "Si137": [-0.32, -1.01, -1.68], "O198": [-1.73, -0.2, -1.7], "O194": [1.26, -1.16, 1.75], "O193": [-0.55, -2.52, -1.17], "O176": [2.66, 0.76, 0.68], "O201": [0.19, -0.87, -3.21], "Si140": [-0.34, 2.46, 2.3], "O143": [-1.93, 1.91, 2.3], "O180": [-2.09, -2.72, 0.95], "O164": [-3.21, -0.41, 1.7], "O159": [0.89, 1.74, 3.16], "Si132": [-1.27, -3.57, -0.15], "Si117": [-2.75, 0.71, -2.55], "O163": [-0.08, 3.75, 1.26]}}, "change of HSE06's formation energy in a cell of twice the area, eV": 0.01, "higher_forms_without_the_electronic_search": {"HSE06": [{"eV_higher": 0.07, "net_spin_moment_mu_B": 1, "new_bonds_angstrom": {"Si140–O209": 1.66}}], "r²SCAN": [{"eV_higher": 0.05, "net_spin_moment_mu_B": 1, "new_bonds_angstrom": {"Si118–O209": 1.59, "Si137–O209": 1.75}, "broken_bonds_angstrom": {"Si118–O153": 2.98}}, {"eV_higher": 0.11, "net_spin_moment_mu_B": 1, "new_bonds_angstrom": {"Si140–O209": 1.66}}, {"eV_higher": 0.42, "net_spin_moment_mu_B": 1, "new_bonds_angstrom": {"Si137–O209": 1.67}}]}}, {"charge": "−2", "formation_energy_eV": {"HSE06": 2.17, "HISS": 2.6, "r²SCAN": 1.38}, "in_HSE06": {"net_spin_moment_mu_B": 0, "atoms": [{"atom": "O209", "bonds_angstrom": {"Si118": 1.662, "Si140": 1.731}, "bond_angles_degrees": [97.4], "iao_charge": -0.97}], "new_bonds_angstrom": {"Si118–O209": 1.66, "Si140–O209": 1.73}, "largest_move_of_a_host_atom_angstrom": {"within 5 Å": 0.75, "beyond": 0.18}, "localised_orbitals": [{"eV": -0.57, "spin": "both", "filling": 1.0, "share_on_the_near_atoms": 0.88, "largest_shares": {"O209": 0.45, "O159": 0.29}}, {"eV": -0.34, "spin": "both", "filling": 1.0, "share_on_the_near_atoms": 0.98, "largest_shares": {"O209": 0.47, "O159": 0.43}}], "included_correction_for_periodic_images_eV": 0.54, "near_atoms_angstrom": {"O153": [0.75, -0.31, -0.54], "Si118": [0.98, 0.52, 1.01], "O209": [-0.23, 1.58, 0.59], "Si137": [-0.29, -0.89, -1.55], "O194": [1.17, -1.04, 1.77], "O198": [-1.77, -0.2, -1.68], "O176": [2.54, 0.98, 0.66], "O193": [-0.55, -2.47, -1.21], "O159": [0.83, 1.33, 2.58], "Si140": [-0.37, 2.38, 2.12], "O201": [0.23, -0.74, -3.11], "O180": [-2.1, -2.65, 0.92], "O143": [-1.98, 1.89, 2.33], "Si132": [-1.24, -3.49, -0.16], "O164": [-3.3, -0.41, 1.71], "Si117": [-2.79, 0.72, -2.5], "O163": [-0.16, 3.93, 1.42]}}, "change of HSE06's formation energy in a cell of twice the area, eV": 0.01, "higher_forms_without_the_electronic_search": {"r²SCAN": [{"eV_higher": 0.29, "net_spin_moment_mu_B": 0, "new_bonds_angstrom": {"Si140–O209": 1.67, "Si141–O209": 1.77}}, {"eV_higher": 0.78, "net_spin_moment_mu_B": 0, "new_bonds_angstrom": {"Si118–O209": 1.57, "Si137–O209": 1.8}, "broken_bonds_angstrom": {"Si118–O153": 2.97}}]}}], "to_add_to_HSE06's_formation_energies_eV": {"with O from amorphous SiO₂ that is in equilibrium with the element Si": 4.29}, "charges_tried_and_not_held": {"HSE06": {"+1": "a hole lay in the stack's own filled states, wholly or in part"}, "r²SCAN": {"+2": "a hole lay in the stack's own filled states, wholly or in part", "+1": "a hole lay in the stack's own filled states, wholly or in part"}}, "agreement_of_the_functionals": {"formation_energies_of_one_sign": "3 of 3"}, "run_times": ["r²SCAN relaxation in our DFT code, 26 runs (208 to 209 atoms): 37 to 478 s each on 16 vCPUs (AMD EPYC, AMD EPYC 9R45, Intel Xeon, Intel Xeon 6975P-C).", "search of the defect's forms with the learned potential PET-MAD, 2 runs (209 atoms): 438 to 674 s each on 16 vCPUs (Intel Xeon).", "r²SCAN single point with a search for lower states in our DFT code, 4 runs (208 to 209 atoms): 97 to 277 s each on 16 vCPUs (AMD EPYC, Intel Xeon).", "r²SCAN rough single points on the proposed forms in our DFT code, 6 runs (209 atoms): 18 to 241 s each on 16 vCPUs (AMD EPYC, Intel Xeon 6975P-C, Intel Xeon Platinum 8259CL, Intel Xeon Platinum 8488C).", "relaxations with a learned potential, and not DFT, 6 runs (209 atoms): 4 to 14 s each on one shared H100.", "HSE06 relaxation in our DFT code, 6 runs (208 to 209 atoms): 221 to 826 s each on 16 vCPUs (AMD EPYC, Intel Xeon).", "HSE06 single point with a search for lower states in our DFT code (208 atoms): 34 s on one H100.", "HSE06 single point with a search for lower states in our DFT code, 3 runs (209 atoms): 468 to 478 s each on 32 vCPUs (AMD EPYC).", "HISS single point with a search for lower states in our DFT code, 3 runs (209 atoms): 562 to 600 s each on 32 vCPUs (AMD EPYC).", "HISS single point with a search for lower states in our DFT code (208 atoms): 58 s on one H200.", "TASK single point with a search for lower states in our DFT code, 4 runs (208 to 209 atoms): 91 to 277 s each on 16 vCPUs (AMD EPYC, Intel Xeon).", "HSE06 relaxation in our DFT code (416 atoms): 40 s on one H200.", "HSE06 relaxation in our DFT code, 2 runs (417 atoms): 543 to 739 s each on 32 vCPUs (AMD EPYC, Intel Xeon).", "HSE06 relaxation in our DFT code (417 atoms): 64 s on one H100."]}